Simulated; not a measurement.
{"formula": "Zr2FeIn", "space_group": "P4/mmm", "property": "relaxed structure and formation energy", "method": {"name": "r²SCAN", "program": "dft", "known_error": "On magnetic metals in our tests, it missed measured formation enthalpies by 0.08 eV per atom and volumes by 2% on average. Its competing phases and elements may have used any of our builds. Put on one zero, their energies agreed within 0.13 meV per atom in nine of ten, but about one magnetic run in fifty ended in another state."}, "notes": ["A learned potential took the relaxation's first steps, and DFT finished it. No distortion of lower symmetry was looked for, except any that an order of spins or orbitals brings, so the crystal may be unstable against one.", "The hull is built from a list of measured and predicted phases of these elements, in the same method. Most of those were relaxed by a learned potential and then loosely by DFT, which in a few left the potential's cell as it was.", "In our tests the cohesive energies of 22 transition metals missed by 0.4 eV per atom on average, and a compound carries its elements' errors in proportion.", "The states at the Fermi level are averaged over about 0.1 eV.", "Our list of phases has no other structure of this formula, so none was compared.", "r²SCAN puts the magnetic metals Cr, Fe and Co too low in energy beside many of their compounds, so one that has been made can seem unstable, most of all where that element is among its competing phases. In our tests, the formation energies of CoSb, Co₂P, Zr₂Co, HfCo₂, FeGe, FeSi and Cr₃Si lay about 0.1 to 0.2 eV per atom above measured ones, but those of Pt's alloys with Cr or Fe (CrPt₃, FePt, FePt₃ and Fe₃Pt) lay about as far below.", "r²SCAN can give a metal moments that are too large, or that the real one lacks, and can choose the wrong order."], "structure": {"cell": {"a": 3.302, "c": 7.166}, "sites": [["Zr", "2g", 0, 0, 0.2136], ["Fe", "1c", 0.5, 0.5, 0], ["In", "1d", 0.5, 0.5, 0.5]], "relaxed_in": "r²SCAN", "before_relaxation": {"source": "a calculated one from the Alexandria database", "space_group": "P4/mmm", "cell": {"a": 3.233, "c": 7.464}, "sites": [["Zr", "2g", 0, 0, 0.208], ["Fe", "1c", 0.5, 0.5, 0], ["In", "1d", 0.5, 0.5, 0.5]]}}, "values": {"formation_energy_eV_per_atom": -0.231, "energy_above_hull_meV_per_atom": 86, "cohesive_energy_eV_per_atom": 4.84, "band_gap_eV": 0.0, "states_at_fermi_level_per_eV_per_atom": 0.42, "unenhanced_sommerfeld_coefficient_mJ_per_K2_per_mol_of_atoms": 0.99, "density_g_per_cm3": 7.51, "volume_Å3_per_atom": 19.53, "magnetic_order": "ferromagnetic", "kind_of_order_is_decided_in_this_method": true, "net_moment_μB_per_formula_unit": 0.91, "dimensions_of_bonding": 3, "is_polar": false, "nearest_neighbours_Å": {"Zr–Fe": 2.79, "Zr–In": 3.11}, "neighbours": {"Zr": "4 Fe at 2.79 Å, 5 Zr (1 at 3.06 and 4 at 3.30 Å) and 4 In at 3.11 Å", "Fe": "8 Zr at 2.79 Å [cube]", "In": "8 Zr at 3.11 Å and 4 In at 3.30 Å"}, "shortest_distances_of_other_pairs_Å": {"Fe–Fe": 3.3, "Fe–In": 3.58}, "lowest_mixture_of_other_formulas": [{"formula": "Zr5In3", "space_group": "I4/mcm", "share_of_atoms": 0.5, "formation_energy_eV_per_atom": -0.375, "structure_is_by_analogy": true}, {"formula": "ZrFe2", "space_group": "Fd-3m", "share_of_atoms": 0.375, "formation_energy_eV_per_atom": -0.199, "structure_is_from": "the Materials Project"}, {"formula": "ZrIn", "space_group": "P4/mmm", "share_of_atoms": 0.125, "formation_energy_eV_per_atom": -0.434, "structure_is_from": "the Materials Project"}], "energy_above_that_mixture_meV_per_atom": 86}, "notes_on_the_results": {"notes": ["The formation energy is relative to ω-Zr (lower in r²SCAN than its usual form), ferromagnetic bcc Fe and tetragonal In."]}, "run_times": {"relaxation_and_ground_state": ["The learned potential PET-OMat, first guess at the structure, which DFT may not use (4 atoms): 11 s on 4 vCPUs (AMD EPYC).", "r²SCAN single point, 4 runs (4 atoms, spin-polarised): from 9 s (128 k-points) to 15 s (576 k-points, light settings) on 4 vCPUs (AMD EPYC), summing to 47 s.", "r²SCAN relaxation (4 atoms, 486 k-points, spin-polarised, 6 steps): 18 s on 4 vCPUs (AMD EPYC).", "r²SCAN relaxation, 2 runs (spin-polarised): 14 s (4 atoms, 2,700 k-points, 4 steps) and 15 s (8 atoms, 256 k-points, 6 steps) on 16 vCPUs (AMD EPYC).", "r²SCAN single point, 11 runs (light settings): from 6 s (4 atoms, 576 k-points) to 28 s (8 atoms, 256 k-points, spin-polarised) on 4 vCPUs (AMD EPYC), summing to 2.5 min.", "r²SCAN single point, 3 runs (spin-polarised): from 11 s (16 atoms, 144 k-points, light settings) to 17 s (16 atoms, 180 k-points, light settings) on 16 vCPUs (AMD EPYC), summing to 43 s.", "r²SCAN single point with band energies (4 atoms, 2,700 k-points, bands at 270 k-points, spin-polarised): 11 s on 16 vCPUs (AMD EPYC).", "Together these used 37 vCPU-minutes."]}}